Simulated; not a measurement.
{"formula": "Mg5In4", "space_group": "I4/mmm", "property": "orbital make-up of the electronic states", "method": {"name": "r²SCAN, with Löwdin's projections of the states", "program": "our DFT code", "known_error": "In our tests on 61 crystals, our DFT code and VASP agreed within 0.05 eV on a centre and 1 point on a share nine times in ten, but another choice of orbitals often changes a share by 10 to 60% of itself, and typically moves a centre by 0.1 eV, or by 0.3 for an early metal's d and 0.7 for a metal's p."}, "notes": ["Our DFT code projects the states on free atoms' orbitals, made orthogonal by Löwdin's method, and our own script averages over energy, so counts and shares are approximate.", "A shell's centre is the mean energy of the middle 80% of its filled states, over all its element's atoms, and its marks are the means around their 10% and 90% points. Its count includes its share of the bonds, so a formally empty shell has one too.", "Energies are from the Fermi level, and states are counted down to −17 eV. A shell may have gaps between its marks, so its centre is a mean and needn't be a level. Weight in a distant band can pull a mark far out, and the centre too.", "Densities of states are of both spins, and are converged to about 5%, except beside narrow peaks and in dips. Those at the Fermi level are averaged over about 0.1 eV, so beside a steep edge they take in its tail.", "The rest of the states lies in shells that aren't named, such as most elements' outer s, or in no orbital, as between the atoms. Most metals' empty p shells aren't projected on, so their neighbours' counts and shares take in part of that weight.", "These states are calculated without spin–orbit coupling, which would split In 5p."], "values": {"filled_shells": {"In 5s": {"electrons_per_atom": 1.5, "centre_eV": -5.27, "lower_mark_eV": -8.4, "upper_mark_eV": -1.4}, "In 5p": {"electrons_per_atom": 2.7, "centre_eV": -3.05, "lower_mark_eV": -6.8, "upper_mark_eV": -0.6}}, "states_at_the_fermi_level_per_eV_per_atom": 0.39, "mean_states_per_eV_per_atom_in_ranges_from_the_fermi_level": {"−1.5 to 0 eV": 0.36, "−0.3 to 0 eV": 0.36, "0 to 0.3 eV": 0.41, "0 to 1.5 eV": 0.42}, "shares_at_the_fermi_level_percent": {"In 5p": 50, "In 5s": 13, "the rest": 37}, "states_at_the_fermi_level_per_eV_per_atom_of_its_element": {"In 5s": 0.12, "In 5p": 0.44}}, "structure": {"cell": {"a": 9.544, "c": 4.527}, "sites": [["Mg", "2a", 0, 0, 0], ["Mg", "8h", 0.333, 0.333, 0], ["In", "8i", 0.3238, 0, 0]], "relaxed_in": "r²SCAN", "starting_structure": "a calculated one from the Alexandria database"}, "ground_state": {"method": "r²SCAN", "program": "our DFT code", "energy_above_hull_meV_per_atom": 38, "magnetic_order": "none"}, "notes_on_the_results": {"notes": ["Within 1.5 eV of the Fermi level the density of states, per eV and atom and averaged over about 0.1 eV, is highest (0.48) at +1.30 eV. Within 1.5 eV of the Fermi level it is lowest (0.33) at −0.30 eV."]}, "run_times": {"this_property": ["Our DFT code, r²SCAN single point with density of states (9 atoms, 9×9×9 k-mesh, 16×16×16 k-mesh for the density of states): 28 s on 16 vCPUs (AMD EPYC)."]}}